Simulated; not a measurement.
{"formula": "Y2Pd5Zn5", "space_group": "Pmmm", "property": "relaxed structure and formation energy", "method": {"name": "r²SCAN", "program": "dft", "known_error": "On alloys and other crystals with few anions or none in our tests, it missed measured formation enthalpies by 0.05 eV per atom and volumes by 1.5% on average. Its competing phases and elements may have used any of our builds. Put on one zero, their energies agreed within 0.13 meV per atom in nine of ten, but about one magnetic run in fifty ended in another state."}, "notes": ["A learned potential took the relaxation's first steps, and DFT finished it. No distortion of lower symmetry was looked for, except any that an order of spins or orbitals brings, so the crystal may be unstable against one.", "The hull is built from a list of measured and predicted phases of these elements, in the same method. Most of those were relaxed by a learned potential and then loosely by DFT, which in a few left the potential's cell as it was.", "In our tests the cohesive energies of 22 transition metals missed by 0.4 eV per atom on average, and a compound carries its elements' errors in proportion.", "The states at the Fermi level are averaged over about 0.1 eV.", "A label such as Y1 counts that element's sites, in the structure's order.", "The formation energy is relative to hcp Y (ferromagnetic in r²SCAN, unlike the real metal; the moments lower that metal by about 40 meV per Y atom), fcc Pd (ferromagnetic in r²SCAN, unlike the real metal; the moments lower that metal by about 10 meV per Pd atom) and hcp Zn.", "Our list of phases has no other structure of this formula, so none was compared."], "structure": {"cell": {"a": 4.334, "b": 5.182, "c": 9.099}, "sites": [["Y", "1a", 0, 0, 0], ["Y", "1g", 0, 0.5, 0.5], ["Pd", "1d", 0.5, 0, 0.5], ["Pd", "2q", 0, 0, 0.3198], ["Pd", "2r", 0, 0.5, 0.1672], ["Zn", "1f", 0.5, 0.5, 0], ["Zn", "4v", 0.5, 0.2489, 0.25]], "relaxed_in": "r²SCAN", "before_relaxation": {"source": "a calculated one from the Alexandria database", "space_group": "Pmmm", "cell": {"a": 4.385, "b": 5.234, "c": 9.17}, "sites": [["Y", "1a", 0, 0, 0], ["Y", "1g", 0, 0.5, 0.5], ["Pd", "1d", 0.5, 0, 0.5], ["Pd", "2q", 0, 0, 0.3213], ["Pd", "2r", 0, 0.5, 0.1669], ["Zn", "1f", 0.5, 0.5, 0], ["Zn", "4v", 0.5, 0.2497, 0.2503]]}}, "values": {"formation_energy_eV_per_atom": -0.688, "energy_above_hull_meV_per_atom": 19, "cohesive_energy_eV_per_atom": 3.7, "band_gap_eV": 0.0, "states_at_fermi_level_per_eV_per_atom": 0.44, "unenhanced_sommerfeld_coefficient_mJ_per_K2_per_mol_of_atoms": 1.04, "density_g_per_cm3": 8.42, "volume_Å3_per_atom": 17.03, "magnetic_order": "none", "dimensions_of_bonding": 3, "is_polar": false, "nearest_neighbours_Å": {"Zn–Zn": 2.58, "Pd–Zn": 2.6, "Y–Pd": 2.91}, "neighbours": {"Y1": "6 Pd (2 at 2.91 and 4 at 3.00 Å) and 12 Zn (4 at 3.38 and 8 at 3.40 Å)", "Y2": "10 Pd (2 at 3.03, 4 at 3.07 and 4 at 3.38 Å) and 8 Zn at 3.40 Å", "Pd1": "4 Zn at 2.61 Å, 4 Pd at 2.72 Å and 4 Y at 3.38 Å [distorted icosahedron]", "Pd2": "4 Zn at 2.60 Å, 5 Pd (2 at 2.72, 2 at 2.94 and 1 at 3.28 Å) and 3 Y (1 at 2.91 and 2 at 3.07 Å)", "Pd3": "6 Zn (4 at 2.64 and 2 at 2.65 Å), 3 Pd (2 at 2.94 and 1 at 3.04 Å) and 3 Y (2 at 3.00 and 1 at 3.03 Å)", "Zn1": "4 Zn at 2.62 Å, 4 Pd at 2.65 Å and 4 Y at 3.38 Å [icosahedron]", "Zn2": "3 Zn (1 at 2.58, 1 at 2.60 and 1 at 2.62 Å), 5 Pd (2 at 2.60, 1 at 2.61 and 2 at 2.64 Å) and 4 Y at 3.40 Å [icosahedron]"}, "lowest_mixture_of_other_formulas": [{"formula": "YPd2Zn3", "space_group": "P6/mmm", "share_of_atoms": 0.5, "formation_energy_eV_per_atom": -0.668, "structure_is_by_analogy": true}, {"formula": "YPd2Zn", "space_group": "P6_3/mmc", "share_of_atoms": 0.333, "formation_energy_eV_per_atom": -0.82, "structure_is_by_analogy": true}, {"formula": "PdZn", "space_group": "P4/mmm", "share_of_atoms": 0.167, "formation_energy_eV_per_atom": -0.596, "structure_is_from": "the Materials Project"}], "energy_above_that_mixture_meV_per_atom": 19}, "notes_on_the_results": {"notes": ["The relaxed crystal is itself among the listed phases, one from Alexandria.", "No lower state came from starting with parallel or opposed spins."]}, "run_times": {"relaxation_and_ground_state": ["The learned potential PET-MAD, first guess at the structure, which DFT may not use (12 atoms): 12 s on 4 vCPUs (AMD EPYC).", "r²SCAN single point, 13 runs: from 9 s (12 atoms, 168 k-points, light settings) to 2.8 min (24 atoms, 84 k-points, spin-polarised, light settings) on 4 vCPUs, summing to 13 min.", "r²SCAN relaxation (12 atoms, 180 k-points, 4 steps): 23 s on 4 vCPUs (Intel Xeon 6975P-C).", "r²SCAN single point with band energies (12 atoms, 252 k-points, bands at 210 k-points): 70 s on 4 vCPUs (Intel Xeon Platinum 8488C).", "Together these used 59 vCPU-minutes."]}}